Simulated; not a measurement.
{"formula": "NaAuH3", "space_group": "P-1", "property": "relaxed structure and formation energy", "method": {"name": "r²SCAN+rVV10", "program": "dft", "known_error": "On layered crystals in our tests, it missed measured formation enthalpies by 0.08 eV per atom and volumes by 1.9% on average. Its competing phases and elements may have used any of our builds. Put on one zero, their energies agreed within 0.13 meV per atom in nine of ten, but about one magnetic run in fifty ended in another state."}, "notes": ["The values with spin–orbit coupling rest on a further run, with no atom moved. All the others leave it out.", "The hull is built from a list of measured and predicted phases of these elements, in the same method. Most of those were relaxed by a learned potential and then loosely by DFT, which in a few left the potential's cell as it was.", "In our tests the cohesive energies of 22 transition metals missed by 0.4 eV per atom on average, and a compound carries its elements' errors in proportion.", "The formation energy leaves out zero-point energy, which matters with so much hydrogen.", "A label such as H1 counts that element's sites, in the structure's order.", "The formation energy is relative to bcc Na, fcc Au and H₂ molecules.", "Our list of phases has no other structure of this formula, so none was compared.", "The gap in r²SCAN+rVV10 is typically 20 to 30% too narrow, by our tests.", "With spin–orbit coupling a gap in r²SCAN+rVV10 is usually too narrow, so it needn't be nearer the real one than the gap without."], "values": {"formation_energy_eV_per_atom": -0.13, "energy_above_hull_meV_per_atom": 38, "cohesive_energy_eV_per_atom": 2.52, "band_gap_eV": 2.1, "gap_is_direct": false, "least_direct_gap_eV": 2.25, "density_g_per_cm3": 5.65, "volume_Å3_per_atom": 13.1, "magnetic_order": "none", "formation_energy_with_spin_orbit_eV_per_atom": -0.127, "band_gap_with_spin_orbit_eV": 1.96, "least_direct_gap_with_spin_orbit_eV": 2.08, "dimensions_of_bonding": 3, "is_polar": false, "nearest_neighbours_Å": {"H–H": 0.78, "Au–H": 1.64, "Na–H": 2.22}, "neighbours": {"Na": "7 H at 2.22 to 2.53 Å", "Au": "2 H at 1.64 Å (173° apart)", "H1": "1 H at 0.78 Å and 2 Na at 2.44 and 2.53 Å", "H2": "1 Au at 1.64 Å and 3 Na (1 at 2.24, 1 at 2.33 and 1 at 2.39 Å)", "H3": "1 Au at 1.64 Å and 2 Na at 2.22 Å"}, "shortest_distances_of_other_pairs_Å": {"Na–Au": 3.18, "Au–Au": 3.22, "Na–Na": 3.55}, "lowest_mixture_of_other_formulas": [{"formula": "NaAuH2", "space_group": "P2_1/m", "share_of_atoms": 0.8, "formation_energy_eV_per_atom": -0.209, "structure_is_from": "Alexandria"}, {"formula": "H2", "space_group": "I4/mmm", "share_of_atoms": 0.2, "formation_energy_eV_per_atom": -0.004, "structure_is_from": "the Materials Project"}], "energy_above_that_mixture_meV_per_atom": 38}, "structure": {"cell": {"a": 3.547, "b": 5.293, "c": 7.266, "alpha": 74.37, "beta": 86.2, "gamma": 91.03}, "sites": [["Na", "2i", 0.2258, 0.3298, 0.2319], ["Au", "2i", 0.2734, 0.1502, 0.8156], ["H", "2i", 0.0367, 0.4443, 0.5406], ["H", "2i", 0.2584, 0.3945, 0.9136], ["H", "2i", 0.2917, 0.9311, 0.6927]], "relaxed_in": "r²SCAN+rVV10", "before_relaxation": {"source": "a calculated one from the Alexandria database", "space_group": "P-1", "cell": {"a": 3.675, "b": 5.366, "c": 8.127, "alpha": 79.07, "beta": 85.67, "gamma": 89.92}, "sites": [["Na", "2i", 0.2192, 0.3291, 0.1957], ["Au", "2i", 0.2787, 0.1539, 0.8183], ["H", "2i", 0.0307, 0.4458, 0.5335], ["H", "2i", 0.2655, 0.4094, 0.9053], ["H", "2i", 0.2951, 0.9133, 0.7168]]}}, "notes_on_the_results": {"notes": ["DFT reaches this structure both by itself and after a learned potential has taken the relaxation's first steps. No distortion of lower symmetry was looked for, except any that an order of spins or orbitals brings, so the crystal may be unstable against one.", "Through its 7 H, Na shares edges with 5 Na. That count leaves out Au.", "The crystal's strongest bonds, judged by their lengths, formed layers before its relaxation, and now form a three-dimensional network. A bond that joins them, Na–H, has shortened from 2.80 to 2.44 Å.", "No moments survive from a start with parallel spins.", "The band gap is indirect, from a point near k = (0.4, −0.34, 0) to a point near k = (0.47, −0.18, 0.34). The least direct gap lies at a point near k = (0.48, 0.45, 0.5). Here k is in the reciprocal axes of the conventional cell."]}, "run_times": {"relaxation_and_ground_state": ["The learned potential PET-MAD, first guess at the structure, which DFT may not use (10 atoms): 13 s on 4 vCPUs (Intel Xeon).", "r²SCAN+rVV10 single point, 2 runs (10 atoms): 11 s (60 k-points) and 16 s (72 k-points, spin-polarised) on 4 vCPUs (Intel Xeon).", "r²SCAN+rVV10 single point (10 atoms, 72 k-points, spin-polarised): 5 s on 16 vCPUs (Intel Xeon).", "r²SCAN+rVV10 relaxation, 5 runs (10 atoms): from 8 s (80 k-points, 6 steps) to 20 s (72 k-points, 9 steps) on 16 vCPUs (Intel Xeon), summing to 64 s.", "r²SCAN+rVV10 single point with band energies, 3 runs (10 atoms, 80 k-points): from 7 s (bands at 105 k-points) to 10 s (bands at 137 k-points) on 16 vCPUs (Intel Xeon), summing to 25 s.", "r²SCAN+rVV10 single point with band energies (10 atoms, 80 k-points, bands at 30 k-points): 8 s on 4 vCPUs (Intel Xeon).", "r²SCAN+rVV10+SOC single point with band energies, 2 runs (10 atoms, 60 k-points): 14 s (bands at 15 k-points) and 14 s (with a search for the band edges over many further k-points) on 16 vCPUs.", "Together these used 36 vCPU-minutes."]}}